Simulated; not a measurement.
{"formula": "BiTe2", "space_group": "C2/m", "property": "lattice thermal conductivity", "of": {"temperature_K": 300}, "method": {"name": "the phonons' Boltzmann equation by relaxation times, with three-phonon and isotope scattering, and wave-like tunnelling between branches, on forces from r²SCAN+rVV10", "program": "The DFT code and phono3py 4.13, with our own scripts for the force constants", "known_error": "In our tests near 300 K, some in PBEsol, crystals that were too anharmonic for this method or had imaginary modes came out at 0.3 to 4 times the measured value."}, "notes": ["An element's sites are numbered in the order in which the structure lists them.", "Wavevectors q are in the reciprocal axes of the conventional cell.", "The vibrations are calculated without spin–orbit coupling, which can shift them with such heavy atoms.", "The remaining notes are on the crystal's structure and ground state.", "Without spin–orbit coupling, the gap in r²SCAN+rVV10 of a compound of Pb, Bi or Po can be far wider than the real one, as it is in PbTe and Bi₂Te₃.", "With spin–orbit coupling a gap in r²SCAN+rVV10 is usually too narrow, so it needn't be nearer the real one than the gap without."], "caution": "Some of these results are doubtful; see the notes after them.", "values": {"conductivity_W_per_m_K": null}, "structure": {"cell": {"a": 18.362, "b": 4.422, "c": 13.193, "beta": 128.14}, "sites": [["Bi", "4i", 0.1164, 0, 0.4045], ["Bi", "4i", 0.1969, 0, 0.0854], ["Te", "4i", 0.1542, 0, 0.8325], ["Te", "4i", 0.2954, 0, 0.6616], ["Te", "4i", 0.4082, 0, 0.4494], ["Te", "4i", 0.4624, 0, 0.0645]], "relaxed_in": "r²SCAN+rVV10", "starting_structure": "a guess, made by putting other elements into another crystal's structure, and relaxing or resizing it with learned potentials"}, "ground_state": {"method": "r²SCAN+rVV10", "program": "dft", "energy_above_hull_meV_per_atom": 47, "magnetic_order": "none"}, "notes_on_the_results": {"notes": ["The conductivity isn't settled, since the fitted force constants give imaginary phonons, among them one of 6i cm⁻¹ at the zone-boundary point q = (1, 0, 0) (in the Brillouin zone of C2/m), moving the atoms mostly along b, with 60% of its kinetic energy on Bi (49% on Bi1 and 10% on Bi2) and 40% on Te (19% on Te3 and 13% on Te2), which may be the fit's error or a real instability.", "With the imaginary modes simply left out, phono3py gives 0.73 W/(m K) at 300 K, as a mean over directions, with principal values from 0.23 to 1.3. That is by relaxation times and tunnelling, and without four-phonon scattering. It may be far off, and counts as no value. In our test in DFT, five real crystals with modes of up to 110i cm⁻¹ came out at 0.3 to 1.9 times their measured conductivities.", "In its harmonic spectrum, by frozen waves, a mode at Γ or on the zone's boundary is too soft, beside the calculation's noise, to be sure of its frequency or that it's real.", "The remaining notes are on the crystal's structure and ground state.", "Learned potentials relaxed some other structures of this formula and put them higher, and DFT didn't calculate them, so one may still be lower."]}, "run_times": {"this_property": ["Drawing of randomly displaced supercells: 1 s on 4 vCPUs (Intel Xeon).", "r²SCAN+rVV10 single point, 122 runs: from 11 s (48 atoms, 4 k-points) to 65 s (48 atoms, 2×2×2 k-mesh) on 16 vCPUs, summing to 43 min.", "r²SCAN DFPT permittivity and Born charges with their ground state (12 atoms, 96 k-points, 384-point k-mesh for the density and further k-points of its own for the field's response): 6.2 min on 16 vCPUs (AMD EPYC).", "phono3py, harmonic phonons, after a fit of force constants to given forces (12 atoms, 850 q-points): 56 s on 16 vCPUs (Intel Xeon).", "phono3py, phonon Boltzmann transport by relaxation times with three-phonon scattering, after a fit of force constants to given forces (12 atoms, 850 q-points): 3.9 min on 16 vCPUs (Intel Xeon).", "Together these used 14 vCPU-hours."]}}